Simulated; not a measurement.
{"formula": "Pt5ZnP", "space_group": "P4/mmm", "property": "phonon-limited electrical resistivity", "method": {"name": "Harmonic phonons and their coupling to the electrons by linear response in PBEsol, with spin–orbit coupling, and then the Boltzmann equation, whose result our own script scales to the converged plasma energy", "program": "dft", "known_error": "In our tests on 16 heavy metals it gave 0.6 to 1.3 times the measured resistivities, and typically 0.85 times."}, "notes": ["The mesh of phonons stands for a supercell 12 Å wide. The electrons' smearing of 0.4 eV, with which the phonons were calculated, can hide a weak charge-density wave. For the sums over the Fermi surface, the phonons and their coupling were interpolated onto a much denser mesh.", "The resistivity that is given without an axis is the inverse of the conductivity's mean over directions, the mean free path is a mean too, and the plasma energy a root mean square.", "The mean free path isn't scaled to the converged plasma energy, and its convergence with the mesh for the Fermi surface wasn't checked. With an eighth of the points on the mesh for the Fermi surface, the resistivity comes out within 1%, and the wire's differs by under 1%. The full mesh's density of states is within 3% of the converged one. The phonons' own mesh wasn't refined. At q = (0.5, 0, 0), q = (0.5, 0, 0.5), q = (0.5, 0.5, 0) and q = (0.5, 0.5, 0.5) in the reciprocal axes of the cell that is given, where a distortion would double the primitive cell, the phonons are merely interpolated, so an instability there could be missed.", "In our tests on 19 superconductors, which were without spin–orbit coupling, λ in PBEsol missed the value inferred from experiment by a factor of 1.4 on average.", "It's in PBEsol since we don't run r²SCAN's linear response with spin–orbit coupling."], "caution": "Some of these results are doubtful; see the notes after them.", "structure": {"cell": {"a": 3.888, "c": 6.944}, "sites": [["Pt", "1a", 0, 0, 0], ["Pt", "4i", 0, 0.5, 0.2908], ["Zn", "1c", 0.5, 0.5, 0], ["P", "1b", 0, 0, 0.5]], "relaxed_in": "r²SCAN", "starting_structure": "a calculated one from the Materials Project"}, "values": {"resistivity_300K_microohm_cm": 27, "resistivity_by_axis_300K_microohm_cm": {"a": 25, "c": 31}, "resistivity_rise_300K_percent_per_K": 0.35, "resistivity_77K_microohm_cm": 5.2, "resistivity_of_8nm_wire_along_best_of_three_axes_300K_microohm_cm": 42, "current_weighted_mean_free_path_300K_nm": 7.1, "drude_lifetime_300K_fs": 13, "electronic_thermal_conductivity_by_wiedemann_franz_300K_W_per_m_K": 27, "plasma_energy_eV": 3.7, "plasma_energy_by_axis_eV": {"a": 3.8, "c": 3.6}, "root_mean_square_fermi_speed_1e6_m_per_s": 0.4, "states_of_both_spins_at_fermi_level_per_eV_per_atom": 0.48, "electron_phonon_coupling_lambda": 0.32, "transport_electron_phonon_coupling": 0.33, "phonon_energy_below_which_half_of_the_transport_coupling_lies_meV": 11, "phonon_energy_below_which_half_of_the_resistivity_at_77K_lies_meV": 9.7}, "ground_state": {"method": "r²SCAN", "program": "dft", "energy_above_hull_meV_per_atom": 0, "magnetic_order": "none"}, "notes_on_the_results": {"notes": ["The values aren't for the structure given, but for the one to which it relaxes again in PBEsol without spin–orbit coupling, where its volume is 1.5% smaller.", "In μΩ cm, the resistivity is 1207 times the transport coupling, λ_tr, over the square of the plasma energy in eV, times 0.97 for how fully 300 K excites the phonons, and times 0.97 for the rest: the current favours the states that scatter least, and the bands change within kT of the Fermi level. The rise with temperature and the value at 77 K are by Ziman's formula, which at 77 K lay 10 to 80% above the full Boltzmann equation in our tests.", "The wire is a square one along a, the best of three directions at right angles, whose walls scatter every electron diffusely. Wires in other directions may differ: in our two tests on cubic metals, they gave up to 7% more in NiAl, and about twice as much in ReO₃."]}, "run_times": {"this_property": ["PBEsol single point, 2 runs (7 atoms): 4 s (100 k-points) and 9 s (810 k-points) on 4 vCPUs (AMD EPYC).", "PBEsol relaxation (7 atoms, 384 k-points, 5 steps): 10 s on 4 vCPUs (AMD EPYC).", "PBEsol+SOC DFPT electron–phonon coupling with its ground state, Boltzmann resistivity and Eliashberg equations (7 atoms, 486 k-points, 18-point q-mesh, 9,216-point fine k- and q-mesh): 69 min on 60 vCPUs (Intel Xeon).", "Together these used 69 vCPU-hours."]}}